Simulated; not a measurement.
{"material": "amorphous Al₂Ti₂O₇ on monolayer WS₂", "family": "amorphous insulators on monolayer channels", "design": {"channel": "WS2", "host": "Ti", "guest": "Al", "share": 0.5, "nitrogen": 0}, "what": "one cell of amorphous Al₂Ti₂O₇", "formula": "Al20Ti20O70", "method": "Quenched from the melt with the learned potential PET-MAD, which also gave the vibrations, and relaxed with its cell in r²SCAN (our DFT code). The gap with vibrations is from one snapshot, so its difference from the gap at rest is noisy. A gap is at Γ. It passes over one filled level for every 20 anions, and up to as many empty ones that are spread over fewer than ten atoms. The optical permittivity is from r²SCAN in VASP.", "check_against_measurements": {"summary": "This method failed its check, against 20 barriers for holes by photoemission on MoS₂ and WS₂ of one or more layers. A change of insulator was 1.31 eV off (root mean square), where 0.5 was allowed and predicting no change gives 1.28. The values were 1.0 eV off, and the worst, one each of TiO₂ and ZnO, 2.5 eV. Three changes of channel on silica were 0.95 eV off, against 0.57. Six conduction edges by internal photoemission were from 0.4 eV too low to 1.4 eV too high. These figures are from before hydrogen was tethered to the anions in the melt. The channel's gap, which the barrier for electrons subtracts, is unchecked, as are the density, the permittivity and the bonds.", "properties": {}}, "caveats": ["By our own rule, a cell is partly crystallised if its cations' strongest Bragg peak is over half a perfect crystal's. Glassy ones have 0.15 to 0.4 of it, and some lie between.", "The hybrid's gaps of these glasses can miss those of real films by about 2 eV either way. Silica's is 9.9 eV against a measured 8.9 (Afanas'ev and Stesmans, 2000)."], "quench_ps": 13.8, "partly_crystallised": false, "density_g_cm3": 3.273, "optical_permittivity_zz": 3.772, "gap_ev": {"r2scan": 3.298, "hse06": 4.547, "dielectric_dependent_pbe0": 5.469, "dielectric_dependent_pbe0_with_vibrations": 5.379}, "cations": {"Al": {"anions_around": 4.6, "median_bond_angstrom": 1.811}, "Ti": {"anions_around": 5.45, "median_bond_angstrom": 1.952}}, "largest_force_left_ev_angstrom": 0.03, "structure_from_learned_potential": {"lattice_angstrom": [[11.04, 0.0, 0.0], [0.0, 11.04, 0.0], [0.0, 0.0, 11.04]], "sites_fractional": [["Al", 0.8919, 0.4502, 0.7667], ["O", 0.6565, 0.6707, 0.7945], ["O", 0.4826, 0.9947, 0.0103], ["Al", 0.4694, 0.3973, 0.1152], ["O", 0.5487, 0.2087, 0.143], ["O", 0.3114, 0.1913, 0.4124], ["O", 0.4389, 0.7282, 0.9109], ["Ti", 0.1983, 0.8097, 0.4109], ["O", 0.8487, 0.9902, 0.4108], ["O", 0.2486, 0.5954, 0.2345], ["O", 0.7533, 0.0633, 0.7526], ["O", 0.7305, 0.8901, 0.1906], ["O", 0.1327, 0.8684, 0.8134], ["O", 0.9109, 0.0591, 0.1734], ["Ti", 0.9492, 0.2317, 0.6345], ["Al", 0.5763, 0.5021, 0.384], ["Ti", 0.585, 0.0722, 0.7009], ["O", 0.8493, 0.2884, 0.7619], ["Al", 0.9076, 0.5394, 0.2689], ["Ti", 0.0308, 0.729, 0.7809], ["O", 0.9362, 0.0236, 0.9098], ["Al", 0.1736, 0.4895, 0.8855], ["Al", 0.8339, 0.4288, 0.5194], ["O", 0.6128, 0.8921, 0.7251], ["Ti", 0.3935, 0.6652, 0.2766], ["O", 0.5614, 0.4057, 0.2569], ["O", 0.6094, 0.1927, 0.5933], ["O", 0.3427, 0.3309, 0.2027], ["O", 0.5883, 0.6519, 0.3152], ["Ti", 0.7613, 0.6644, 0.9203], ["Ti", 0.5717, 0.1337, 0.9982], ["O", 0.205, 0.9113, 0.5381], ["O", 0.2699, 0.8254, 0.2533], ["O", 0.7337, 0.189, 0.2994], ["Al", 0.7702, 0.9058, 0.7722], ["Al", 0.2778, 0.7871, 0.8797], ["O", 0.2218, 0.0641, 0.7279], ["Ti", 0.2018, 0.4432, 0.2115], ["O", 0.2546, 0.8555, 0.0286], ["O", 0.5415, 0.4921, 0.5433], ["O", 0.4353, 0.5557, 0.1117], ["Ti", 0.0429, 0.003, 0.7615], ["Al", 0.3121, 0.9574, 0.6467], ["O", 0.3609, 0.8508, 0.751], ["O", 0.935, 0.5067, 0.4234], ["Al", 0.0056, 0.0097, 0.4408], ["Al", 0.6795, 0.2435, 0.4494], ["Ti", 0.7833, 0.0284, 0.273], ["Ti", 0.4317, 0.3157, 0.81], ["O", 0.6643, 0.6735, 0.0589], ["Al", 0.1677, 0.2524, 0.4204], ["O", 0.4931, 0.1447, 0.8193], ["O", 0.0707, 0.9005, 0.3356], ["Ti", 0.0844, 0.5387, 0.5208], ["Ti", 0.8317, 0.1733, 0.8941], ["Al", 0.0476, 0.1392, 0.2022], ["O", 0.4784, 0.7849, 0.1629], ["Ti", 0.8553, 0.9375, 0.0372], ["O", 0.8326, 0.6703, 0.2509], ["O", 0.0251, 0.6285, 0.6559], ["O", 0.1511, 0.0375, 0.1391], ["O", 0.9836, 0.8448, 0.0814], ["O", 0.1809, 0.4396, 0.0349], ["O", 0.5266, 0.2138, 0.3958], ["O", 0.4104, 0.5255, 0.3761], ["O", 0.3965, 0.0454, 0.2324], ["O", 0.0185, 0.4466, 0.8752], ["O", 0.5543, 0.4339, 0.7909], ["O", 0.7688, 0.8454, 0.923], ["O", 0.7672, 0.4999, 0.6507], ["O", 0.4791, 0.6545, 0.6647], ["O", 0.0611, 0.1439, 0.3637], ["Ti", 0.3874, 0.5866, 0.5343], ["O", 0.4356, 0.3176, 0.9683], ["O", 0.8968, 0.2698, 0.0022], ["Ti", 0.1287, 0.8823, 0.1562], ["Ti", 0.0029, 0.3963, 0.0573], ["O", 0.974, 0.4096, 0.6242], ["O", 0.7104, 0.4055, 0.4125], ["O", 0.7297, 0.0707, 0.0161], ["O", 0.1236, 0.2549, 0.5749], ["O", 0.925, 0.675, 0.8883], ["O", 0.0466, 0.1809, 0.7837], ["O", 0.7863, 0.494, 0.8891], ["O", 0.8393, 0.4137, 0.1864], ["O", 0.6737, 0.243, 0.8988], ["O", 0.2441, 0.5224, 0.5802], ["O", 0.3637, 0.2541, 0.6511], ["Al", 0.6631, 0.3982, 0.9077], ["Al", 0.6948, 0.7279, 0.2174], ["O", 0.0762, 0.2853, 0.1573], ["O", 0.8336, 0.2553, 0.518], ["O", 0.3567, 0.7298, 0.4424], ["O", 0.0341, 0.5177, 0.175], ["Al", 0.5031, 0.6774, 0.0436], ["O", 0.6284, 0.4132, 0.0576], ["Al", 0.4168, 0.2, 0.2755], ["Al", 0.4337, 0.1793, 0.5227], ["Ti", 0.6966, 0.3346, 0.1997], ["Al", 0.6108, 0.5469, 0.6799], ["O", 0.1886, 0.6486, 0.8542], ["O", 0.1526, 0.4024, 0.3719], ["O", 0.4432, 0.031, 0.5917], ["O", 0.1093, 0.674, 0.4371], ["Al", 0.507, 0.7732, 0.7679], ["O", 0.9224, 0.8659, 0.7273], ["O", 0.2589, 0.368, 0.8111], ["Ti", 0.203, 0.2308, 0.7148], ["Ti", 0.3884, 0.9265, 0.1282], ["O", 0.9937, 0.0566, 0.5984]]}, "structure_after_r2scan": {"lattice_angstrom": [[10.852, -0.17, 0.122], [-0.17, 10.992, 0.103], [0.122, 0.103, 11.136]], "sites_fractional": [["Al", 0.907, 0.4746, 0.7528], ["O", 0.6573, 0.6731, 0.7964], ["O", 0.4837, 0.9968, 0.0119], ["Al", 0.4729, 0.3787, 0.0985], ["O", 0.5478, 0.211, 0.149], ["O", 0.3089, 0.18, 0.4119], ["O", 0.4388, 0.7438, 0.9204], ["Ti", 0.1855, 0.8099, 0.4274], ["O", 0.8308, 0.9945, 0.4101], ["O", 0.282, 0.5926, 0.2157], ["O", 0.7627, 0.064, 0.7469], ["O", 0.7218, 0.8906, 0.1892], ["O", 0.1343, 0.8746, 0.8267], ["O", 0.9047, 0.066, 0.1742], ["Ti", 0.946, 0.236, 0.631], ["Al", 0.5677, 0.5022, 0.3836], ["Ti", 0.5906, 0.0676, 0.6928], ["O", 0.8558, 0.3036, 0.7566], ["Al", 0.9126, 0.5425, 0.2578], ["Ti", 0.0281, 0.7254, 0.8108], ["O", 0.9389, 0.0236, 0.9109], ["Al", 0.1868, 0.4912, 0.8799], ["Al", 0.8298, 0.4349, 0.5121], ["O", 0.6158, 0.8908, 0.7192], ["Ti", 0.3932, 0.6806, 0.3033], ["O", 0.5607, 0.4285, 0.24], ["O", 0.6116, 0.1916, 0.5847], ["O", 0.3427, 0.3217, 0.1995], ["O", 0.5799, 0.6596, 0.3217], ["Ti", 0.7592, 0.6659, 0.928], ["Ti", 0.57, 0.1402, 0.9975], ["O", 0.1962, 0.9013, 0.5584], ["O", 0.2639, 0.8216, 0.2717], ["O", 0.7345, 0.1963, 0.2954], ["Al", 0.7703, 0.9049, 0.7731], ["Al", 0.2787, 0.7967, 0.8887], ["O", 0.2214, 0.0694, 0.7261], ["Ti", 0.2136, 0.4456, 0.1923], ["O", 0.2513, 0.8573, 0.0412], ["O", 0.5418, 0.5018, 0.545], ["O", 0.4307, 0.5175, 0.0397], ["Ti", 0.0413, 0.9987, 0.7616], ["Al", 0.3109, 0.9572, 0.6521], ["O", 0.3637, 0.8551, 0.7561], ["O", 0.9365, 0.5007, 0.4081], ["Al", 0.9891, 0.0146, 0.4433], ["Al", 0.6809, 0.2469, 0.4427], ["Ti", 0.7721, 0.0326, 0.2704], ["Ti", 0.4395, 0.3033, 0.8045], ["O", 0.6561, 0.6656, 0.0638], ["Al", 0.169, 0.2479, 0.4187], ["O", 0.4947, 0.1331, 0.8067], ["O", 0.0613, 0.9013, 0.353], ["Ti", 0.0966, 0.5044, 0.4935], ["Ti", 0.8417, 0.1756, 0.8851], ["Al", 0.0446, 0.1442, 0.2036], ["O", 0.4682, 0.7691, 0.1614], ["Ti", 0.8481, 0.9424, 0.0376], ["O", 0.8288, 0.6679, 0.2468], ["O", 0.9839, 0.6203, 0.7048], ["O", 0.1536, 0.0421, 0.1547], ["O", 0.9788, 0.8579, 0.0985], ["O", 0.188, 0.4376, 0.0282], ["O", 0.5243, 0.2259, 0.392], ["O", 0.4009, 0.5285, 0.39], ["O", 0.4053, 0.0333, 0.2393], ["O", 0.0282, 0.449, 0.8733], ["O", 0.5609, 0.4268, 0.789], ["O", 0.7597, 0.8491, 0.9252], ["O", 0.767, 0.5044, 0.6414], ["O", 0.4718, 0.6485, 0.6803], ["O", 0.0525, 0.1486, 0.3636], ["Ti", 0.3834, 0.5865, 0.5492], ["O", 0.4438, 0.2781, 0.9644], ["O", 0.9008, 0.2726, 0.9956], ["Ti", 0.1248, 0.8856, 0.1696], ["Ti", 0.0037, 0.4002, 0.0522], ["O", 0.9804, 0.4167, 0.6084], ["O", 0.7044, 0.4101, 0.4056], ["O", 0.7315, 0.0749, 0.0169], ["O", 0.1262, 0.2585, 0.5723], ["O", 0.9272, 0.6891, 0.9357], ["O", 0.0384, 0.1816, 0.7797], ["O", 0.7952, 0.5038, 0.8784], ["O", 0.8459, 0.4196, 0.1715], ["O", 0.6789, 0.2361, 0.8835], ["O", 0.2366, 0.5135, 0.5923], ["O", 0.3679, 0.2565, 0.6467], ["Al", 0.6798, 0.3925, 0.8943], ["Al", 0.6912, 0.7271, 0.2154], ["O", 0.0755, 0.2913, 0.1573], ["O", 0.8334, 0.2627, 0.5129], ["O", 0.354, 0.7339, 0.4618], ["O", 0.0482, 0.5248, 0.1715], ["Al", 0.4906, 0.661, 0.0412], ["O", 0.6415, 0.3938, 0.045], ["Al", 0.4172, 0.192, 0.2743], ["Al", 0.4344, 0.1782, 0.5205], ["Ti", 0.6948, 0.3431, 0.196], ["Al", 0.6132, 0.5508, 0.6816], ["O", 0.1931, 0.6536, 0.8605], ["O", 0.1606, 0.4023, 0.3714], ["O", 0.4429, 0.0285, 0.5853], ["O", 0.1093, 0.6623, 0.4471], ["Al", 0.5074, 0.7727, 0.7739], ["O", 0.9245, 0.8635, 0.7363], ["O", 0.2703, 0.3643, 0.8129], ["Ti", 0.2017, 0.2342, 0.7144], ["Ti", 0.3922, 0.9199, 0.1306], ["O", 0.987, 0.0595, 0.5968]]}, "run_times": ["r²SCAN and HSE06 on the channel in our DFT code, 2 runs (3 to 12 atoms): 22 to 28 s each on 16 vCPUs (AMD EPYC, Intel Xeon).", "melt, quench and vibrations of the glass with PET-MAD, 6 runs (110 atoms): 818 to 1,363 s each on 4 vCPUs (Intel Xeon).", "r²SCAN relaxation of the glass in our DFT code, 6 runs (110 atoms): 114 to 442 s each on 16 vCPUs (AMD EPYC, Intel Xeon).", "levels of the glass in our DFT code, once with HSE06 and twice with dielectric-dependent PBE0, 6 runs (110 atoms): 258 to 387 s each on 16 vCPUs (AMD EPYC, Intel Xeon).", "melt and quench of the film with PET-MAD, 16 runs (133 atoms): 1,042 to 1,941 s each on 4 vCPUs (Intel Xeon).", "relaxation of the sheet on the film with PET-MAD and D3, 16 runs (169 atoms): 486 to 918 s each on 4 vCPUs (AMD EPYC).", "r²SCAN+rVV10 relaxation of the stack in our DFT code, 16 runs (169 atoms): 56 to 456 s each on 16 vCPUs (AMD EPYC, Intel Xeon)."]}